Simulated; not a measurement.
{"formula": "NiCr2O4", "space_group": "Ima2", "property": "vacancy", "of": {"defect": "O vacancy", "site": ["O", "8c", 0.0291, 0.7428, 0.9958], "charge": 0}, "method": {"name": "r²SCAN+U (U = 2.4 eV on Ni and 1 eV on Cr) supercell, relaxed in a fixed cell", "program": "dft", "known_error": ""}, "notes": ["It is in an antiferromagnetic supercell of 112 atoms that repeats every 11.7 Å.", "With a U, the energy of elemental O has a shift that is fitted to measured formation enthalpies.", "In the compound the chemical potential of O is at most its element's, and wherever it is lower, the vacancy costs less by as much.", "Only the neutral defect was calculated, though in a crystal with a gap a charged one may cost less.", "An element's sites are numbered in the order in which the structure lists them.", "The remaining notes are on the crystal's structure and ground state.", "In our tests on oxides, the gap in r²SCAN with a U missed measured ones by 0.5 eV on average, and was about as often too wide as too narrow.", "r²SCAN+U can choose the wrong magnetic order, or give one to a crystal that really has none.", "With a U, an order of the d orbitals can distort a crystal far more than it really does."], "caution": "Some of these results are doubtful; see the notes after them.", "values": {"formation_energy_with_its_atom_put_in_its_element_eV": 5.38, "element_as": "O₂'s fitted energy", "change_of_net_moment_muB": 0.0}, "structure": {"cell": {"a": 6.063, "b": 8.172, "c": 5.83}, "sites": [["Ni", "4b", 0.25, 0.1336, 0], ["Cr", "4a", 0, 0, 0.4994], ["Cr", "4b", 0.25, 0.7484, 0.2444], ["O", "4b", 0.25, 0.5045, 0.224], ["O", "4b", 0.25, 0.5085, 0.7734], ["O", "8c", 0.0291, 0.7428, 0.9958]], "relaxed_in": "r²SCAN+U (U = 2.4 eV on Ni and 1 eV on Cr)", "starting_structure": "a measured one from the Crystallography Open Database"}, "ground_state": {"method": "r²SCAN+U", "program": "dft", "energy_above_hull_meV_per_atom": 22, "magnetic_order": "antiferromagnetic", "kind_of_order_is_decided_in_this_method": false}, "notes_on_the_results": {"notes": ["Of the sites that DFT relaxed, the cheapest is O3.", "Relaxing moves the nearest atoms: 1 Ni by 0.16 Å inwards; 3 Cr by 0.05 Å inwards on average.", "The crystal's gap in r²SCAN+U is 2.33 eV, and the vacancy leaves 1.0 electrons in it, about 0.4 eV above the valence band. Its empty levels lie down to about 0.2 eV under the conduction band, and further filled levels lie up to about 0.2 eV above the valence band.", "Taken as a simple anion's, the vacancy frees two electrons. A U can hold them on single atoms, so relaxations were started with them on chosen atoms, and with none chosen. In the lowest, no single atom with a U takes up much of them. Every start ended in that state. Other placements may be lower.", "A learned potential (PET-OMat) gave DFT its first guesses, and found no other low minimum by pushing the atoms around this vacancy. Also relaxed: another O3, at the same energy (its largest move is Ni's 0.16 Å and its highest filled level lies about 0.4 eV above the valence band); O1, 0.24 eV higher (its largest move is Ni's 0.19 Å and its highest filled level lies about 0.4 eV above the valence band); O2, 0.40 eV higher (its largest move is Ni's 0.28 Å and its highest filled level lies about 0.6 eV above the valence band).", "The remaining notes are on the crystal's structure and ground state.", "The crystal's structure is within 0.1 Å of space group Imma.", "The crystal's relaxation began in space group I4_1/amd with 14 atoms in the primitive cell, and didn't keep that symmetry.", "The magnetic order is undecided, since the lowest states are too close to rank with confidence.", "In rougher runs, whose k-points may differ, another magnetic order lies only 0.6 meV per Ni or Cr atom above the one that is given, and has a gap in r²SCAN+U that is about 0.5 eV narrower."]}, "run_times": {"this_property": ["The learned potential PET-OMat, relaxations of a supercell with a vacancy (111 atoms, 4 defect positions): 92 s on 16 vCPUs (AMD EPYC).", "r²SCAN+U single point, 8 runs (spin-polarised): from 16 s (28 atoms, 32 k-points) to 3.3 min (111 atoms, 8 k-points) on 16 vCPUs (AMD EPYC), summing to 18 min.", "r²SCAN+U relaxation in a fixed cell, 13 runs (8 k-points, spin-polarised): from 3.5 min (112 atoms, 5 steps) to 5.5 min (111 atoms, 6 steps) on 16 vCPUs (AMD EPYC), summing to 59 min.", "Together these used 21 vCPU-hours.", "Its runs, timed or not, include those on the perfect crystal, but not any shared ones behind its element's energy."]}}